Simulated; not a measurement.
{"formula": "Ba2Ag2NiO2Se2", "space_group": "I4/mmm", "property": "Bader charges", "method": {"name": "r²SCAN, with Bader's analysis of the density", "program": "our DFT code", "known_error": "In our tests on over 100 crystals, our DFT code's and VASP's mean charges of an element differed by 0.01 e in the median, and by about 0.3 e at most, in perchlorates, where our DFT code's match a calculation with all the electrons."}, "notes": ["A Bader charge is not an oxidation state: in a salt it's usually smaller, and in an alloy it also counts how the atoms share the space.", "Our own script averages the atoms' charges, and gives any maximum of the density on a bond between two like atoms of a non-metal or metalloid to those atoms.", "The remaining notes are on the crystal's structure and ground state.", "r²SCAN can choose the wrong magnetic order, or give one to a crystal that really has none."], "caution": "The crystal's structure or ground state is in some doubt; see the notes after the results.", "structure": {"cell": {"a": 4.219, "c": 20.015}, "sites": [["Ag", "4d", 0, 0.5, 0.25], ["Ba", "4e", 0, 0, 0.4143], ["Ni", "2a", 0, 0, 0], ["O", "4c", 0, 0.5, 0], ["Se", "4e", 0, 0, 0.161]], "relaxed_in": "r²SCAN", "starting_structure": "a calculated one from the Open Quantum Materials Database"}, "values": {"mean_charges_e": {"Ag": 0.25, "Ba": 1.47, "Ni": 1.11, "O": -1.35, "Se": -0.93}, "mean_basin_volumes_Å3": {"Ag": 19.4, "Ba": 23.2, "Ni": 11.6, "O": 13.3, "Se": 27.3}}, "ground_state": {"method": "r²SCAN", "program": "our DFT code", "energy_above_hull_meV_per_atom": 62, "magnetic_order": "antiferromagnetic"}, "notes_on_the_results": {"notes": ["The remaining notes are on the crystal's structure and ground state.", "Without a U, the gap in r²SCAN of a compound with moments on an open d shell can be several times too narrow."]}, "run_times": {"this_property": ["Our DFT code, r²SCAN single point with Bader charges (18 atoms, 128 k-points, spin-polarised): 67 s on 16 vCPUs (Intel Xeon)."]}}